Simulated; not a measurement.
{"formula": "Na2Y3AgSe6", "space_group": "C2/m", "property": "Bader charges", "method": {"name": "r²SCAN+rVV10, with Bader's analysis of the density", "program": "our DFT code", "known_error": "In our tests on over 100 crystals, our DFT code's and VASP's mean charges of an element differed by 0.01 e in the median, and by about 0.3 e at most, in perchlorates, where our DFT code's match a calculation with all the electrons."}, "notes": ["A Bader charge is not an oxidation state: in a salt it's usually smaller, and in an alloy it also counts how the atoms share the space.", "Our own script averages the atoms' charges, and gives any maximum of the density on a bond between two like atoms of a non-metal or metalloid to those atoms.", "The remaining notes are on the crystal's structure and ground state.", "r²SCAN+rVV10 puts Cu's and Ag's filled d levels too high, so such a compound's gap is typically 0.6 to 1.1 eV too narrow, and can close."], "values": {"mean_charges_e": {"Na": 0.86, "Ag": 0.44, "Y": 1.97, "Se": -1.34}, "mean_basin_volumes_Å3": {"Na": 9.2, "Ag": 20.8, "Y": 15.0, "Se": 35.2}}, "structure": {"cell": {"a": 7.117, "b": 12.335, "c": 7.138, "beta": 109.44}, "sites": [["Na", "4g", 0, 0.333, 0], ["Ag", "2a", 0, 0, 0], ["Y", "2d", 0, 0.5, 0.5], ["Y", "4h", 0, 0.1663, 0.5], ["Se", "4i", 0.2443, 0, 0.738], ["Se", "8j", 0.2468, 0.3342, 0.7378]], "relaxed_in": "r²SCAN+rVV10", "starting_structure": "a calculated one from the Alexandria database"}, "ground_state": {"method": "r²SCAN+rVV10", "program": "our DFT code", "energy_above_hull_meV_per_atom": 17, "magnetic_order": "none"}, "run_times": {"this_property": ["Our DFT code, r²SCAN+rVV10 single point with Bader charges (12 atoms, 135 k-points): 9 s on 16 vCPUs (AMD EPYC)."]}}